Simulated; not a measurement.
{"formula": "BaSe", "space_group": "Fm-3m", "property": "the electronic and static permittivities, Born charges and optical vibrations at Γ", "method": {"name": "the dielectric response, starting from the crystal as relaxed in HSE06", "program": "our DFT code", "run_in": "HSE06", "as_run": ["Our DFT code calculated the response to a field and the vibrations at Γ by perturbation theory in HSE06, for the relaxed crystal."], "by_quantity": ["birefringence: HSE06, of the electrons alone, at long wavelengths; in size", "refractive index: HSE06, of the electrons alone, at long wavelengths"], "in_general": "Perturbation theory gives the electronic permittivity and, except in most magnets, the Born charges. Where it can't take the ground state's functional, another stands in. Harmonic vibrations give the ions' part. Against measurements, r²SCAN's electronic permittivity was typically 5% off (HSE06's 2%), at worst 31% high or 66% low, and the top frequency 3%. Across 120 crystals, r²SCAN's static permittivity was typically 4% off below 20, and 21% above. Our DFT code gives the electrons' response and force constants. A repeat uses VASP. Our own scripts take slopes where runs give only forces or Berry phases, impose symmetry and sum rules, find the modes, and apply Gonze and Lee's formulas."}, "notes": ["Our DFT code calculated the response to a field and the vibrations at Γ by perturbation theory in HSE06, for the relaxed crystal."], "values": {"electronic_permittivity": 4.67, "static_permittivity": 12.5, "refractive_index": 2.161, "birefringence": 0, "lowest_optical_vibration_at_Γ_in_cm⁻¹": 105, "highest_vibration_at_Γ_without_the_longitudinal_shift_in_cm⁻¹": 105, "highest_vibration_at_Γ_with_the_longitudinal_shift_in_cm⁻¹": 171}, "structure": {"cell": {"a": 6.635}, "sites": [["Ba", "4a", 0, 0, 0], ["Se", "4b", 0.5, 0.5, 0.5]], "relaxed_in": "HSE06", "starting_structure": "a measured one from the Crystallography Open Database"}, "notes_on_the_results": {"notes": ["Electronic permittivity ε∞, with the ions held: 4.67. Well below the gap and above the vibrations, the mean gives a refractive index of 2.161.", "Born charges in e, as means over directions: Ba +2.53, Se −2.53.", "Static permittivity, with the ions free and the cell held: 12.5. The ions' part comes from the vibration at 105 cm⁻¹, whose kinetic energy is 63% Se and 37% Ba.", "Optical vibrations at Γ, without the longitudinal shift, in cm⁻¹: 105* (×3). Those marked * are infrared-active. With the field that a long polar wave brings, the highest frequency in any direction is 171 cm⁻¹."]}, "run_times": {"this_calculation": ["Our DFT code, HSE06 DFPT Γ-point phonons with their ground state (2 atoms, 6×6×6 k-mesh): 41 s on 16 vCPUs (Intel Xeon).", "Our DFT code, HSE06 single point (2 atoms, 4×4×4 k-mesh): 5 s on 16 vCPUs (Intel Xeon).", "Our DFT code, HSE06 DFPT permittivity and Born charges with their ground state (2 atoms, 4×4×4 k-mesh, 6×6×6 k-mesh for the field's response in a reduced basis, 3×3×3 k-mesh for the exact exchange in that response): 33 s on 16 vCPUs (Intel Xeon).", "Together these used 21 vCPU-minutes."]}}